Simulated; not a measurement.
{"formula": "Sc5MgRh6", "space_group": "Immm", "property": "plasma frequency and Fermi velocity", "method": {"name": "r²SCAN", "program": "The DFT code and BoltzTraP2 26.3.1", "known_error": "In our tests on 28 metals, its plasma frequencies missed the measured ones by 13% in the median and were mostly too high, most of all in the magnets Fe and FeSn, at 1.7 and 2.6 times the measured."}, "notes": ["BoltzTraP2 interpolated the bands from 454 irreducible k-points. The sums over the Fermi surface are at 300 K, without spin–orbit coupling. The plasma frequency is Drude's, unscreened. All electrons are taken to have one mean free path λ, which isn't calculated. Correlations that make electrons heavier are left out."], "structure": {"cell": {"a": 4.507, "b": 6.391, "c": 13.501}, "sites": [["Sc", "2a", 0, 0, 0], ["Sc", "4i", 0, 0, 0.3393], ["Sc", "4j", 0.5, 0, 0.1684], ["Mg", "2d", 0.5, 0, 0.5], ["Rh", "4h", 0, 0.2547, 0.5], ["Rh", "8l", 0, 0.2482, 0.1676]], "relaxed_in": "r²SCAN", "starting_structure": "a calculated one from the Alexandria database"}, "values": {"plasma_frequency_eV": 4.34, "rms_fermi_velocity_1e5_m_per_s": 6.75, "resistivity_times_mean_free_path_1e-16_ohm_m2": 18.9, "lowest_plasma_frequency_eV": 4.06, "highest_plasma_frequency_eV": 4.72, "resistivity_times_mean_free_path_along_best_axis_1e-16_ohm_m2": 17.0, "resistivity_times_mean_free_path_along_worst_axis_1e-16_ohm_m2": 21.4}, "ground_state": {"method": "r²SCAN", "program": "dft", "energy_above_hull_meV_per_atom": 0, "magnetic_order": "none"}, "notes_on_the_results": {"notes": ["The plasma frequency is 4.72 eV along b, 4.23 along c and 4.06 along a, with a root mean square of 4.34. On their own k-mesh, these sums have 0.26 states per eV and atom at the Fermi level.", "The resistivity times λ is 17.0 × 10⁻¹⁶ Ω m² along b, 18.9 along c and 21.4 along a, with a harmonic mean of 18.9."]}, "run_times": {"this_property": ["r²SCAN single point with band energies, 5 runs (12 atoms, 240 k-points): from 8 s (bands at 77 k-points) to 23 s (bands at 320 k-points) on 16 vCPUs (AMD EPYC), summing to 85 s.", "BoltzTraP2, band interpolation and Boltzmann transport, 3 runs (12 atoms, 6 bands): from 7 s (192 irreducible k-points) to 8 s (454 irreducible k-points) on 4 vCPUs (AMD EPYC), summing to 23 s.", "Together these used 24 vCPU-minutes."]}}